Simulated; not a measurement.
{"formula": "Ba2MgBi2", "space_group": "Cmc2_1", "property": "point defect", "of": {"defect": "Te on Bi's site", "site": ["Bi", "4a", 0, 0.4372, 0.7929]}, "method": {"name": "HSE06 supercell at one k-point, with the atoms held where r²SCAN+rVV10 left them after a search in PBEsol, and corrected for its size", "program": "VASP 6.6.1, with our DFT code for the band gap and the permittivities, and pydefect 0.10.1 for the correction"}, "notes": ["Charges from +1 to −1 were calculated, in a supercell of 50 atoms whose images lie 12.9 Å apart. There, at one mean-value k-point, away from Γ, VASP relaxed eleven defect structures with PBEsol, and then, with r²SCAN+rVV10, the best at each charge that the defect held. A relaxation stops, often at its first step in the second functional, once it is predicted to gain under 4 meV more in the first or 8 meV in the second, and that gain is counted. One that runs out of steps may have up to 50 meV left. The size correction (after Kumagai and Oba) uses a static permittivity of 16.1 to 16.4 by axis. Of two sites it is on the one that is lowest at a charge of +1, by 0.04 eV in PBEsol. Its other charges were started only there, and on another site its levels may differ.", "Only the nearest neighbours are listed, so longer bonds may be left out.", "A shallow level's depth isn't the hybrid's own, since the model takes its mass and permittivity from the study in r²SCAN.", "The remaining notes are on the crystal's structure and ground state.", "The ground state's two gaps alone don't show whether spin–orbit coupling has inverted the bands.", "Without spin–orbit coupling, the gap in r²SCAN+rVV10 of a compound of Pb, Bi or Po can be far wider than the real one, as it is in PbTe and Bi₂Te₃.", "With spin–orbit coupling a gap in r²SCAN+rVV10 is usually too narrow, unless the bands are inverted, so it needn't be nearer the real one than the gap without."], "caution": "Some of these results are doubtful; see the notes after them.", "structure": {"cell": {"a": 4.996, "b": 18.659, "c": 8.538}, "sites": [["Ba", "4a", 0, 0.0325, 0], ["Ba", "4a", 0, 0.205, 0.3254], ["Mg", "4a", 0, 0.4076, 0.148], ["Bi", "4a", 0, 0.1686, 0.7278], ["Bi", "4a", 0, 0.4372, 0.7929]], "relaxed_in": "r²SCAN+rVV10", "starting_structure": "a calculated one from the Open Quantum Materials Database"}, "values": {"host_band_gap_eV": 0.95, "stable_charges": [1, 0], "further_charges_may_be_stable": true, "transition_levels": [{"charges": "+1/0", "above_valence_band_eV": 0.95, "below_conduction_band_eV": 0.0, "kind": "shallow donor"}]}, "ground_state": {"method": "r²SCAN+rVV10", "program": "our DFT code", "energy_above_hull_meV_per_atom": 0, "magnetic_order": "none"}, "notes_on_the_results": {"notes": ["VASP then ran HSE06 on two of the defect's structures and on the perfect cell, with the atoms held. Those are the states that were stable in r²SCAN or might become so, and the hybrid hasn't tested any other charge. The valence-band top is the perfect cell's highest level, moved by r²SCAN's step from its k-point to the true top, and the gap of 1.0 eV is HSE06's by our DFT code. These values leave out spin–orbit coupling, which narrows the ground state's gap by 0.42 eV.", "As the Fermi level rises through the gap, the defect's charge goes from +1 to 0. (+1/0) is shallow: no deeper state of its electron was found, and a hydrogen-like model with a calculated band mass of 0.16 free-electron masses binds it by under 0.01 eV. No negative state was found to be stable in the gap.", "Counting from the valence-band top, the study from r²SCAN+rVV10's energies, in the same gap, has (+1/0) shallow, under 0.01 eV from the conduction-band bottom by a hydrogen-like model.", "At a charge of +1, it has 2 Mg at 3.18 to 3.25 Å and 6 Ba at 3.50 to 3.73 Å, where Bi had 2 Mg at 3.08 to 3.15 Å and 6 Ba at 3.54 to 3.65 Å.", "In HSE06 some of the charge is in a band at a charge of 0, so that state is left out.", "At a charge of −1 the extra electrons spread widely from each of the search's usual starting structures that settled in PBEsol, whose conduction band lies too low. So four distorted starting structures were relaxed again at a k-point where that band lies 0.18 eV higher. None gave a settled structure with those electrons localised in the gap. A DX centre isn't ruled out.", "These further numbers aren't settled. A state at a charge of 0 isn't counted, since some of the charge is in a band. If it is counted, then by HSE06's own states, at +1 and 0, (+1/0) lies 0.25 eV inside the conduction band. The energy of so spread an electron depends on the cell. At its one k-point, the perfect crystal's lowest empty level lies 0.46 eV above the conduction-band bottom, and the electron gains up to 0.07 eV by exchange with itself.", "Another form of this crystal is 3 meV per atom lower, so this one may be unstable to a distortion that this supercell can't hold."], "on_the_method": {"known_error": "Twenty donors' levels were 0.13 eV from measured ones on average, but the eight deeper than 0.1 eV were 0.3 off and the worst 1.2."}}, "run_times": {"this_property": ["Our DFT code, r²SCAN single point, 2 runs (10 atoms): 17 s (24 k-points) and 34 s (144 k-points) on 4 vCPUs (AMD EPYC).", "Our DFT code, r²SCAN single point with band energies (10 atoms, 60 k-points, bands at 102 k-points): 25 s on 16 vCPUs (AMD EPYC).", "Our DFT code, r²SCAN single point with band energies (10 atoms, 60 k-points, bands at 11 k-points): 23 s on 4 vCPUs (AMD EPYC).", "Our DFT code, HSE06 single point with band energies (10 atoms, 48 k-points, bands at 2 k-points): 2.0 min on 32 vCPUs (AMD EPYC).", "Our DFT code, r²SCAN single point with band energies (10 atoms, 48 k-points, bands at 4 k-points): 14 s on 4 vCPUs (Intel Xeon).", "Our DFT code, r²SCAN DFPT Γ-point phonons, permittivity and Born charges with their ground state (10 atoms, 60 k-points, 540-point k-mesh for the density and further k-points of its own for the field's response): 3.2 min on 16 vCPUs (AMD EPYC).", "pydefect, finite-size charge corrections, 11 runs: 2 s each on 4 vCPUs (AMD EPYC), summing to 22 s.", "Its runs, timed or not, include those on the perfect crystal, and the semilocal search for the defect's structures."]}}